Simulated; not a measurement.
{"formula": "Bi2MgO4", "space_group": "C2/m", "property": "point defect", "of": {"defect": "Mg on Bi's site"}, "method": {"name": "HSE06 supercell at one k-point, with the atoms held where r²SCAN left them after a search in PBEsol, and corrected for its size", "program": "VASP 6.6.1, with our DFT code for the band gap and the permittivities, and pydefect 0.10.1 for the correction", "known_error": "This sort of defect wasn't checked systematically, but donors' levels deeper than 0.1 eV were 0.3 eV from measured ones on average, and anion vacancies' 0.5 eV; it binds localised holes less deeply than our study in r²SCAN, by up to 2 eV in the widest gaps."}, "notes": ["Charges from +1 to −1 were calculated, in a supercell of 56 atoms whose images lie 9.5 Å apart. There, at one mean-value k-point, away from Γ, VASP relaxed eight defect structures with PBEsol, and then, with r²SCAN, the best at each charge that the defect held. A relaxation stops, often at its first step in the second functional, once it is predicted to gain under 4 meV more in the first or 8 meV in the second, and that gain is counted. One that runs out of steps may have up to 50 meV left. The size correction (after Kumagai and Oba) uses a static permittivity of 8 to 42 by axis.", "This Mg has no valence electron left to give once the defect's charge is −1, so at +1 the further holes are on the host's atoms. Only the nearest neighbours are listed, so longer bonds may be left out.", "In such a compound of Bi, HSE06's gap may be too wide as well as too narrow, and the levels' depths err with it."], "caution": "Some of these results are doubtful; see the notes after them.", "values": {"host_band_gap_eV": 3.23, "stable_charges": [1, -1], "further_charges_may_be_stable": true, "transition_levels": [{"charges": "+1/-1", "above_valence_band_eV": 0.54, "below_conduction_band_eV": 2.69}]}, "structure": {"cell": {"a": 10.306, "b": 3.365, "c": 6.701, "beta": 115.17}, "sites": [["Bi", "4i", 0.2051, 0, 0.2265], ["Mg", "2c", 0, 0, 0.5], ["O", "4i", 0.1679, 0, 0.8056], ["O", "4i", 0.3779, 0, 0.5502]], "relaxed_in": "r²SCAN", "starting_structure": "a calculated one from the Materials Project"}, "ground_state": {"method": "r²SCAN", "program": "our DFT code", "energy_above_hull_meV_per_atom": 49, "magnetic_order": "none"}, "notes_on_the_results": {"notes": ["VASP then ran HSE06 on four of the defect's structures and on the perfect cell, with the atoms held. Those are the states that were stable in r²SCAN or might become so, and the hybrid hasn't tested any other charge. The valence-band top is the perfect cell's highest level, moved by r²SCAN's step from its k-point to the true top, and the gap of 3.2 eV is HSE06's by our DFT code. These values leave out spin–orbit coupling, which narrows the ground state's gap by 0.08 eV.", "As the Fermi level rises through the gap, the defect's charge goes from +1 to −1. (+1/−1) lies 0.54 eV above the valence-band top and 2.69 eV below the conduction-band bottom. It takes more than one electron at once, but there the charge 0 lies 0.09 eV higher, so near that a negative U isn't shown.", "Counting from the valence-band top, the study from r²SCAN's energies, in the same gap, has (+1/0) unsettled at 0.08 eV; (0/−1) at 0.75 eV. That study's energy at a charge of 0 isn't plain r²SCAN's, whose self-interaction tends to spread a carrier. The trapped hole's energy is taken from its orbital, as calculated in the same structure without that carrier.", "At a charge of −1, it has 5 O at 1.97 to 2.38 Å, where Bi had 3 O at 2.14 to 2.20 Å, and lies 0.5 Å off the site. At a charge of +1, it has 4 O at 1.95 to 2.05 Å, where Bi had 3 O at 2.14 to 2.20 Å, and lies 0.4 Å off the site, and one O atom has moved 0.8 Å towards the defect's site, and two O have formed a bond of 1.55 Å.", "With self-interaction taken out, the study in r²SCAN traps a hole 0.75 eV from the valence-band top, at a charge of 0. Methods can differ by half an eV or more on such a carrier, even on one structure.", "The remaining notes are on the crystal's structure and ground state.", "The crystal's relaxation began in space group C2/m with 14 atoms in the primitive cell, and ended within 0.03 Å of a smaller cell in that group.", "Another structure of this formula, one built by analogy with a form of MgSb₂O₄, in space group P4_2/mbc, lies 39 meV per atom below the crystal.", "Without spin–orbit coupling, a wide gap in r²SCAN of an oxide of Bi is typically within about 10% of the measured edge of absorption."]}, "run_times": {"this_property": ["Our DFT code, r²SCAN single point, 2 runs (7 atoms): 7 s (108 k-points) and 19 s (450 k-points) on 4 vCPUs.", "Our DFT code, HSE06 single point with band energies (7 atoms, 108 k-points, bands at 3 k-points): 45 s on 16 vCPUs (Intel Xeon).", "Our DFT code, r²SCAN single point with band energies (7 atoms, 225 k-points, bands at 4 k-points): 9 s on 4 vCPUs (Intel Xeon Platinum 8488C).", "Our DFT code, r²SCAN DFPT Γ-point phonons, permittivity and Born charges with their ground state (7 atoms, 108 k-points, further k-points of its own for the field's response): 13 s on 16 vCPUs (AMD EPYC).", "pydefect, finite-size charge corrections, 18 runs: 2 to 4 s each on 4 vCPUs, summing to 45 s.", "Its runs, timed or not, include those on the perfect crystal, and the semilocal search for the defect's structures."]}}